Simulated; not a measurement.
{"formula": "NbPS", "space_group": "Immm", "property": "surface energy and work function", "of": {"face": "(0 0 1)", "termination": "S, with Nb at 1.95 Å beneath it as cut"}, "method": {"name": "r²SCAN on a slab", "program": "dft", "known_error": "In our r²SCAN tests, work functions were 0.2 eV too low on average and up to 0.7 (37 faces of 16 crystals), and five elements' mean surface energies within 21% of measurement; compounds' are untested."}, "notes": ["The surface stress is rough: in our test on one face of a metal, it went from 0.8 to 1.9 N/m with the mesh and the thickness.", "The cut isn't flat, but goes round some atoms.", "The cut breaks 24.3 Nb–S (2.59 Å) bonds per nm², for the two new faces together.", "The slab is bare and stoichiometric. A learned potential (PET-OMat) chose its cut and starting positions, from which r²SCAN relaxed it. A reconstruction may have been missed, and no other thickness was tried."], "structure": {"cell": {"a": 3.494, "b": 4.715, "c": 11.91}, "sites": [["Nb", "4i", 0, 0, 0.3774], ["P", "4g", 0, 0.2378, 0], ["S", "4j", 0.5, 0, 0.2136]], "relaxed_in": "r²SCAN", "starting_structure": "a measured one from the Crystallography Open Database", "slab": {"atoms": 18, "thickness_A": 17.9, "surface_cell": {"a": 3.49, "b": 4.72, "gamma": 90.0}}}, "values": {"surface_energy_J_per_m2": 1.26, "work_function_eV": 6.09, "tensile_surface_stress_averaged_over_directions_N_per_m": 1.9, "outer_atoms_move_out_from_slab_middle_A": {"S": -0.28}}, "ground_state": {"method": "r²SCAN", "program": "dft", "energy_above_hull_meV_per_atom": 42, "magnetic_order": "none"}, "run_times": {"this_property": ["The learned potential PET-OMat, first guess at the structure, which DFT may not use (6 atoms): 8 s on 4 vCPUs (Intel Xeon).", "The learned potential PET-OMat, screening and relaxations of candidate slabs, 3 runs (at most 112 atoms): from 24 s (1 face) to 2.3 min (13 faces) on 16 vCPUs, summing to 3.3 min.", "r²SCAN relaxation in a fixed cell, 3 runs (cell with vacuum, 6 steps): from 18 s (18 atoms, 88 k-points) to 38 s (24 atoms, 66 k-points) on 16 vCPUs (AMD EPYC), summing to 85 s.", "r²SCAN single point, 6 runs: from 15 s (18 atoms, 192 k-points, cell with vacuum) to 36 s (6 atoms, 2,160 k-points) on 16 vCPUs, summing to 2.4 min.", "Together these used 1.9 vCPU-hours.", "These runs were for 3 cuts of its faces together."]}}